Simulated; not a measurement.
{"formula": "RbFeSeS", "space_group": "C2/m", "property": "refractive index and optical absorption", "method": {"name": "r²SCAN+rVV10 by independent particles, moved to HSE06's gap, without excitons, local fields, phonons or spin–orbit coupling", "program": "dft", "known_error": "We have no test on magnets, and in our tests on 54 other crystals with direct gaps over 1.2 eV, it missed the refractive index measured below the gap by 3% on average."}, "notes": ["In a magnet one shift for all transitions is crude, and those within an ion's own shell, which colour many such crystals, are missing.", "HSE06 can open a false gap in a magnetic chalcogenide, pnictide or intermetallic compound of V, Cr, Fe, Co or Ni that is really a metal, or make a real gap far too wide: in one of our tests three times the measured one.", "The onsets share the error of HSE06's gap. In our tests on 44 magnetic insulators of 3d metals, HSE06 missed the measured gap, mostly an edge of absorption, by 0.7 eV on average, and was usually too wide.", "The remaining notes are on the crystal's structure and ground state.", "Without a U, the gap in r²SCAN+rVV10 of a compound with moments on an open d shell can be several times too narrow.", "r²SCAN+rVV10 can choose the wrong magnetic order, or give one to a crystal that really has none."], "values": {"refractive_index_at_long_wavelengths": 2.38, "electronic_permittivity": 5.65, "refractive_index_at_589_nm": 2.81, "refractive_index_at_589_nm_by_polarisation": {"nearly perpendicular to the bc plane": 2.41, "at 9° from c": 2.96, "along b": 3.02}, "birefringence_at_long_wavelengths": 0.354, "birefringence_at_589_nm": 0.618, "abbe_number": null, "onset_of_direct_absorption_at_1_per_μm_eV": 2.28, "onset_above_band_gap_eV": 0.12, "onset_of_direct_absorption_at_10_per_μm_eV": 2.48, "direct_absorption_at_589_nm_per_μm": 0, "efficiency_of_an_ideal_solar_cell_0.5_μm_thick_by_direct_absorption_percent": 15.8}, "structure": {"cell": {"a": 13.086, "b": 5.508, "c": 7.052, "beta": 120.5}, "sites": [["Rb", "4i", 0.1793, 0, 0.6625], ["Fe", "4g", 0, 0.2444, 0], ["Se", "4i", 0.4831, 0, 0.7189], ["S", "4i", 0.157, 0, 0.127]], "relaxed_in": "r²SCAN+rVV10", "starting_structure": "a calculated one from the Open Quantum Materials Database"}, "ground_state": {"method": "r²SCAN+rVV10", "program": "dft", "energy_above_hull_meV_per_atom": 2, "magnetic_order": "antiferromagnetic"}, "notes_on_the_results": {"notes": ["Every transition is moved up by 0.90 eV, which makes the least direct gap 2.26 eV, as in HSE06. The band gap in HSE06 is 2.16 eV, and without phonons nothing is absorbed between the two.", "The transition across r²SCAN+rVV10's least direct gap is weak: its Kane energy 2|p|²/m is 0.07 eV, as a mean over polarisations. The first transition at that point whose mean Kane energy is 1 eV or more lies 1.97 eV higher.", "Some polarisation reaches 1 per μm at 2.27 eV, and at 2.38 eV all of them do, a spread of 0.11 eV. The first polarisation lies along b and the last at 7° from a, 90° apart.", "Up to 9 eV, the mean ε₂, smoothed by 0.1 eV, has peaks of 7.1 at 3.0 eV, 5.6 at 3.6 eV, 3.9 at 4.2 eV and 4.5 at 7.5 eV.", "The mean index rises by 0.7083 from 656 to 486 nm, for an Abbe number of 2.6, which doesn't count, since the crystal absorbs at or near those wavelengths.", "Sunlight (AM1.5G) offers 11.4 mA/cm² above the band gap of 2.16 eV, of which a film 500 nm thick on a mirror, with no reflection at its front, absorbs 9.2 by direct transitions. With only the radiative loss of a perfect absorber with that gap, a film's efficiency would be 15.8%.", "The remaining notes are on the crystal's structure and ground state.", "The crystal's relaxation began in space group Immm with 8 atoms in the primitive cell, and didn't keep that symmetry."]}, "run_times": {"this_property": ["HSE06 single point with band energies (16 atoms, 25 k-points, bands at 7 k-points, spin-polarised): 73 s on 16 vCPUs (Intel Xeon).", "r²SCAN+rVV10 single point with independent-particle optics (16 atoms, 98 k-points, 193 bands, k·p interpolation between the k-points, spin-polarised): 56 s on 16 vCPUs (AMD EPYC).", "r²SCAN+rVV10 single point with independent-particle optics (16 atoms, 98 k-points, 1 k-point for the optics, 45 empty bands, spin-polarised): 43 s on 16 vCPUs (AMD EPYC).", "Together these used 46 vCPU-minutes."]}}